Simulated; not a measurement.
{"material": "amorphous BaSiO₃ on GaN", "family": "amorphous insulators on GaN and silicon carbide", "design": {"channel": "GaN", "host": "Ba", "guest": "Si", "share": 0.5, "nitrogen": 0}, "what": "one periodic stack of amorphous BaSiO₃ and GaN(0001), with two interfaces", "formula": "Ba22Ga120H18N120O75Si22", "method": "Quenched from the melt with the learned potential PET-MAD, and partly relaxed in r²SCAN with the channel's inner planes held. The barriers use this stack's line-up, HSE06 edges for the channel, and dielectric-dependent PBE0 edges for the vibrating glass. The channel is two mirrored halves, whose backs are capped with hydrogen and face each other across a gap.", "check_against_measurements": {"summary": "Barriers for holes were compared with 18 photoemission values from three groups, mostly of simple oxides on GaN. A change of insulator within one group's values was 0.63 eV off, against 1.03 eV for predicting no change, but among the metal oxides alone it was hardly better than predicting no change. Barriers for electrons failed the same check (1.6 eV off, no better than no change), and oxynitrides, the interface's own dipole and the other properties are unchecked.", "properties": {"barrier for holes": {"bar": "missed, with an error in a change of 0.63 eV, where 0.5 was allowed and predicting no change gives 1.03", "least_change_taken_as_resolved": "0.65 eV"}}, "failed": {"barrier for electrons": "an error in a change of 1.63 eV, against a bar of 0.50 and 1.60 for predicting no change"}}, "known_limit": "Against 12 measured cases on GaN and SiC, ten of this method's conduction edges were within about 0.8 eV, as often high as low. MgO's was about 3 eV too low, and that of an oxide of Al and Ti 1.5 eV too high. So a change in the barrier for electrons between insulators was no better than predicting none.", "caveats": ["By our own rule, a cell is partly crystallised if its cations' strongest Bragg peak is over half a perfect crystal's. Glassy ones have 0.15 to 0.4 of it, and some lie between.", "The hybrid's gaps of these glasses can miss those of real films by about 2 eV either way. Silica's is 9.9 eV against a measured 8.9 (Afanas'ev and Stesmans, 2000), and MgO's barriers on GaN are 2.3 eV for holes and 0.1 for electrons, against a measured 1.2 and 2.8 (Supardan and colleagues, 2019)."], "against_photoemission": "This very pair wasn't compared. In the check's SiO₂ on GaN, the barrier for holes is within 0.1 eV of the median of 2 series of measurements (whose values span 1.2 eV). This design may miss by another amount.", "quench_ps": 13.8, "partly_crystallised": false, "strongest_bragg_peak_of_the_cations": 0.264, "barriers_ev": {"electrons": 2.598, "holes": 1.153}, "r2scan_gap_at_one_k_point_ev": 1.976, "largest_force_left_ev_angstrom": 0.282, "structure_from_learned_potential": {"lattice_angstrom": [[9.567, 5.524, 0.0], [-9.567, 5.524, 0.0], [0.0, 0.0, 50.596]], "sites_fractional": [["Ga", 0.0018, 0.5006, 0.5549], ["Ga", 0.1671, 0.8309, 0.5549], ["Ga", 0.0003, 0.9993, 0.5534], ["Ga", 0.1671, 0.3333, 0.5543], ["Ga", 0.3344, 0.6673, 0.5543], ["Ga", 0.332, 0.1655, 0.5558], ["Ga", 0.5001, 0.4993, 0.5545], ["Ga", 0.6666, 0.8313, 0.5535], ["Ga", 0.5037, 0.0032, 0.5555], ["Ga", 0.67, 0.3343, 0.5544], ["Ga", 0.8322, 0.6662, 0.5524], ["Ga", 0.8347, 0.1655, 0.5523], ["N", 0.1673, 0.6663, 0.5411], ["N", 0.3344, 0.0, 0.5433], ["N", 0.1682, 0.1667, 0.5412], ["N", 0.3342, 0.4999, 0.5423], ["N", 0.5011, 0.8357, 0.5425], ["N", 0.4998, 0.3312, 0.5431], ["N", 0.6645, 0.6645, 0.5403], ["N", 0.8334, 0.9973, 0.5413], ["N", 0.667, 0.1668, 0.5408], ["N", 0.8356, 0.5002, 0.5419], ["N", 0.0021, 0.8332, 0.542], ["N", 0.0017, 0.3346, 0.5419], ["Ga", 0.1666, 0.6666, 0.5031], ["Ga", 0.3336, 0.0002, 0.5039], ["Ga", 0.1673, 0.1669, 0.5031], ["Ga", 0.3336, 0.5001, 0.5034], ["Ga", 0.5, 0.834, 0.5035], ["Ga", 0.4998, 0.3328, 0.5038], ["Ga", 0.666, 0.6662, 0.5025], ["Ga", 0.8333, 0.9994, 0.5028], ["Ga", 0.6661, 0.1665, 0.5029], ["Ga", 0.8339, 0.4995, 0.5032], ["Ga", 0.0009, 0.8335, 0.5031], ["Ga", 0.0007, 0.3342, 0.5032], ["N", 0.0, 0.5, 0.4906], ["N", 0.1667, 0.8333, 0.4906], ["N", 0.0, 0.0, 0.4906], ["N", 0.1667, 0.3333, 0.4906], ["N", 0.3333, 0.6667, 0.4906], ["N", 0.3333, 0.1667, 0.4906], ["N", 0.5, 0.5, 0.4906], ["N", 0.6667, 0.8333, 0.4906], ["N", 0.5, 0.0, 0.4906], ["N", 0.6667, 0.3333, 0.4906], ["N", 0.8333, 0.6667, 0.4906], ["N", 0.8333, 0.1667, 0.4906], ["Ga", 0.0, 0.5, 0.4519], ["Ga", 0.1667, 0.8333, 0.4519], ["Ga", 0.0, 0.0, 0.4519], ["Ga", 0.1667, 0.3333, 0.4519], ["Ga", 0.3333, 0.6667, 0.4519], ["Ga", 0.3333, 0.1667, 0.4519], ["Ga", 0.5, 0.5, 0.4519], ["Ga", 0.6667, 0.8333, 0.4519], ["Ga", 0.5, 0.0, 0.4519], ["Ga", 0.6667, 0.3333, 0.4519], ["Ga", 0.8333, 0.6667, 0.4519], ["Ga", 0.8333, 0.1667, 0.4519], ["N", 0.1667, 0.6667, 0.4392], ["N", 0.3333, 1.0, 0.4392], ["N", 0.1667, 0.1667, 0.4392], ["N", 0.3333, 0.5, 0.4392], ["N", 0.5, 0.8333, 0.4392], ["N", 0.5, 0.3333, 0.4392], ["N", 0.6667, 0.6667, 0.4392], ["N", 0.8333, 1.0, 0.4392], ["N", 0.6667, 0.1667, 0.4392], ["N", 0.8333, 0.5, 0.4392], ["N", 0.0, 0.8333, 0.4392], ["N", 1.0, 0.3333, 0.4392], ["Ga", 0.1667, 0.6667, 0.4006], ["Ga", 0.3333, 1.0, 0.4006], ["Ga", 0.1667, 0.1667, 0.4006], ["Ga", 0.3333, 0.5, 0.4006], ["Ga", 0.5, 0.8333, 0.4006], ["Ga", 0.5, 0.3333, 0.4006], ["Ga", 0.6667, 0.6667, 0.4006], ["Ga", 0.8333, 1.0, 0.4006], ["Ga", 0.6667, 0.1667, 0.4006], ["Ga", 0.8333, 0.5, 0.4006], ["Ga", 0.0, 0.8333, 0.4006], ["Ga", 1.0, 0.3333, 0.4006], ["N", 0.0, 0.5, 0.3879], ["N", 0.1667, 0.8333, 0.3879], ["N", 0.0, 0.0, 0.3879], ["N", 0.1667, 0.3333, 0.3879], ["N", 0.3333, 0.6667, 0.3879], ["N", 0.3333, 0.1667, 0.3879], ["N", 0.5, 0.5, 0.3879], ["N", 0.6667, 0.8333, 0.3879], ["N", 0.5, 0.0, 0.3879], ["N", 0.6667, 0.3333, 0.3879], ["N", 0.8333, 0.6667, 0.3879], ["N", 0.8333, 0.1667, 0.3879], ["Ga", 0.0, 0.5, 0.3492], ["Ga", 0.1667, 0.8333, 0.3492], ["Ga", 0.0, 0.0, 0.3492], ["Ga", 0.1667, 0.3333, 0.3492], ["Ga", 0.3333, 0.6667, 0.3492], ["Ga", 0.3333, 0.1667, 0.3492], ["Ga", 0.5, 0.5, 0.3492], ["Ga", 0.6667, 0.8333, 0.3492], ["Ga", 0.5, 0.0, 0.3492], ["Ga", 0.6667, 0.3333, 0.3492], ["Ga", 0.8333, 0.6667, 0.3492], ["Ga", 0.8333, 0.1667, 0.3492], ["N", 0.1667, 0.6667, 0.3366], ["N", 0.3333, 1.0, 0.3366], ["N", 0.1667, 0.1667, 0.3366], ["N", 0.3333, 0.5, 0.3366], ["N", 0.5, 0.8333, 0.3366], ["N", 0.5, 0.3333, 0.3366], ["N", 0.6667, 0.6667, 0.3366], ["N", 0.8333, 1.0, 0.3366], ["N", 0.6667, 0.1667, 0.3366], ["N", 0.8333, 0.5, 0.3366], ["N", 0.0, 0.8333, 0.3366], ["N", 1.0, 0.3333, 0.3366], ["H", 0.3333, 1.0, 0.3164], ["H", 0.1667, 0.1667, 0.3164], ["H", 0.3333, 0.5, 0.3164], ["H", 0.5, 0.8333, 0.3164], ["H", 0.6667, 0.6667, 0.3164], ["H", 0.6667, 0.1667, 0.3164], ["H", 0.8333, 0.5, 0.3164], ["H", 0.0, 0.8333, 0.3164], ["H", 1.0, 0.3333, 0.3164], ["Ga", 0.9992, 0.5003, 0.9993], ["Ga", 0.1698, 0.8341, 0.998], ["Ga", 0.9985, 0.0005, 0.0012], ["Ga", 0.163, 0.3344, 0.9994], ["Ga", 0.3337, 0.6686, 0.9997], ["Ga", 0.3308, 0.167, 0.0012], ["Ga", 0.5, 0.5, 0.0007], ["Ga", 0.6656, 0.8351, 0.0004], ["Ga", 0.4996, 0.0014, 0.001], ["Ga", 0.6634, 0.3326, 0.9996], ["Ga", 0.8329, 0.67, 0.0006], ["Ga", 0.8341, 0.169, 0.001], ["N", 0.1654, 0.6664, 0.012], ["N", 0.3315, 0.0008, 0.0127], ["N", 0.1642, 0.1686, 0.0124], ["N", 0.3321, 0.5004, 0.0115], ["N", 0.5002, 0.8341, 0.0132], ["N", 0.499, 0.3336, 0.0135], ["N", 0.6645, 0.6672, 0.013], ["N", 0.8317, 0.0014, 0.0132], ["N", 0.666, 0.1684, 0.0125], ["N", 0.8313, 0.5006, 0.0114], ["N", 0.0044, 0.8347, 0.0124], ["N", 0.9996, 0.3359, 0.0136], ["Ga", 0.1664, 0.6668, 0.0508], ["Ga", 0.3326, 0.9996, 0.0513], ["Ga", 0.1664, 0.1673, 0.0513], ["Ga", 0.333, 0.5001, 0.0509], ["Ga", 0.5002, 0.8332, 0.0515], ["Ga", 0.5003, 0.3335, 0.0516], ["Ga", 0.6664, 0.6667, 0.0515], ["Ga", 0.833, 0.0002, 0.0516], ["Ga", 0.6666, 0.167, 0.0513], ["Ga", 0.8333, 0.4999, 0.0508], ["Ga", 0.0016, 0.8335, 0.0511], ["Ga", 0.0003, 0.334, 0.0515], ["N", 0.0, 0.5, 0.064], ["N", 0.1667, 0.8333, 0.064], ["N", 0.0, 0.0, 0.064], ["N", 0.1667, 0.3333, 0.064], ["N", 0.3333, 0.6667, 0.064], ["N", 0.3333, 0.1667, 0.064], ["N", 0.5, 0.5, 0.064], ["N", 0.6667, 0.8333, 0.064], ["N", 0.5, 0.0, 0.064], ["N", 0.6667, 0.3333, 0.064], ["N", 0.8333, 0.6667, 0.064], ["N", 0.8333, 0.1667, 0.064], ["Ga", 0.0, 0.5, 0.1027], ["Ga", 0.1667, 0.8333, 0.1027], ["Ga", 0.0, 0.0, 0.1027], ["Ga", 0.1667, 0.3333, 0.1027], ["Ga", 0.3333, 0.6667, 0.1027], ["Ga", 0.3333, 0.1667, 0.1027], ["Ga", 0.5, 0.5, 0.1027], ["Ga", 0.6667, 0.8333, 0.1027], ["Ga", 0.5, 0.0, 0.1027], ["Ga", 0.6667, 0.3333, 0.1027], ["Ga", 0.8333, 0.6667, 0.1027], ["Ga", 0.8333, 0.1667, 0.1027], ["N", 0.1667, 0.6667, 0.1153], ["N", 0.3333, 1.0, 0.1153], ["N", 0.1667, 0.1667, 0.1153], ["N", 0.3333, 0.5, 0.1153], ["N", 0.5, 0.8333, 0.1153], ["N", 0.5, 0.3333, 0.1153], ["N", 0.6667, 0.6667, 0.1153], ["N", 0.8333, 1.0, 0.1153], ["N", 0.6667, 0.1667, 0.1153], ["N", 0.8333, 0.5, 0.1153], ["N", 0.0, 0.8333, 0.1153], ["N", 1.0, 0.3333, 0.1153], ["Ga", 0.1667, 0.6667, 0.154], ["Ga", 0.3333, 1.0, 0.154], ["Ga", 0.1667, 0.1667, 0.154], ["Ga", 0.3333, 0.5, 0.154], ["Ga", 0.5, 0.8333, 0.154], ["Ga", 0.5, 0.3333, 0.154], ["Ga", 0.6667, 0.6667, 0.154], ["Ga", 0.8333, 1.0, 0.154], ["Ga", 0.6667, 0.1667, 0.154], ["Ga", 0.8333, 0.5, 0.154], ["Ga", 0.0, 0.8333, 0.154], ["Ga", 1.0, 0.3333, 0.154], ["N", 0.0, 0.5, 0.1666], ["N", 0.1667, 0.8333, 0.1666], ["N", 0.0, 0.0, 0.1666], ["N", 0.1667, 0.3333, 0.1666], ["N", 0.3333, 0.6667, 0.1666], ["N", 0.3333, 0.1667, 0.1666], ["N", 0.5, 0.5, 0.1666], ["N", 0.6667, 0.8333, 0.1666], ["N", 0.5, 0.0, 0.1666], ["N", 0.6667, 0.3333, 0.1666], ["N", 0.8333, 0.6667, 0.1666], ["N", 0.8333, 0.1667, 0.1666], ["Ga", 0.0, 0.5, 0.2053], ["Ga", 0.1667, 0.8333, 0.2053], ["Ga", 0.0, 0.0, 0.2053], ["Ga", 0.1667, 0.3333, 0.2053], ["Ga", 0.3333, 0.6667, 0.2053], ["Ga", 0.3333, 0.1667, 0.2053], ["Ga", 0.5, 0.5, 0.2053], ["Ga", 0.6667, 0.8333, 0.2053], ["Ga", 0.5, 0.0, 0.2053], ["Ga", 0.6667, 0.3333, 0.2053], ["Ga", 0.8333, 0.6667, 0.2053], ["Ga", 0.8333, 0.1667, 0.2053], ["N", 0.1667, 0.6667, 0.218], ["N", 0.3333, 1.0, 0.218], ["N", 0.1667, 0.1667, 0.218], ["N", 0.3333, 0.5, 0.218], ["N", 0.5, 0.8333, 0.218], ["N", 0.5, 0.3333, 0.218], ["N", 0.6667, 0.6667, 0.218], ["N", 0.8333, 1.0, 0.218], ["N", 0.6667, 0.1667, 0.218], ["N", 0.8333, 0.5, 0.218], ["N", 0.0, 0.8333, 0.218], ["N", 1.0, 0.3333, 0.218], ["H", 0.3333, 1.0, 0.2381], ["H", 0.1667, 0.1667, 0.2381], ["H", 0.3333, 0.5, 0.2381], ["H", 0.5, 0.8333, 0.2381], ["H", 0.6667, 0.6667, 0.2381], ["H", 0.6667, 0.1667, 0.2381], ["H", 0.8333, 0.5, 0.2381], ["H", 0.0, 0.8333, 0.2381], ["H", 1.0, 0.3333, 0.2381], ["Ba", 0.3668, 0.9571, 0.7361], ["O", 0.4869, 0.6542, 0.7543], ["Si", 0.773, 0.4223, 0.8155], ["Si", 0.3978, 0.6106, 0.6837], ["O", 0.2348, 0.4478, 0.755], ["O", 0.3192, 0.5986, 0.7122], ["Ba", 0.4154, 0.427, 0.7873], ["Ba", 0.6673, 0.1295, 0.9266], ["Ba", 0.0099, 0.3427, 0.7851], ["O", 0.2009, 0.137, 0.8787], ["O", 0.1233, 0.7596, 0.8278], ["O", 0.13, 0.3316, 0.9631], ["O", 0.1674, 0.8044, 0.5915], ["O", 0.5251, 0.5801, 0.6878], ["Si", 0.6643, 0.6624, 0.6003], ["O", 0.975, 0.3119, 0.9208], ["Si", 0.3212, 0.2687, 0.8629], ["O", 0.1123, 0.3716, 0.836], ["O", 0.164, 0.6678, 0.6331], ["O", 0.8363, 0.7045, 0.9649], ["O", 0.0109, 0.9107, 0.6539], ["O", 0.6915, 0.3199, 0.5903], ["O", 0.0301, 0.5253, 0.5913], ["O", 0.3205, 0.1783, 0.7595], ["O", 0.8791, 0.4765, 0.7913], ["O", 0.5231, 0.0101, 0.8409], ["Si", 0.6918, 0.1038, 0.837], ["O", 0.6952, 0.9114, 0.7655], ["Ba", 0.5098, 0.6549, 0.9267], ["O", 0.0897, 0.0372, 0.7911], ["O", 0.0161, 0.0211, 0.5899], ["Si", 0.9841, 0.7051, 0.8461], ["O", 0.4812, 0.3018, 0.8709], ["Si", 0.1469, 0.0669, 0.7607], ["O", 0.7228, 0.1792, 0.6308], ["Si", 0.836, 0.8447, 0.9532], ["Ba", 0.2918, 0.8484, 0.8753], ["O", 0.3149, 0.6702, 0.5903], ["Ba", 0.4626, 0.3994, 0.6427], ["O", 0.9748, 0.9833, 0.9649], ["Si", 0.6803, 0.0372, 0.779], ["O", 0.3019, 0.2449, 0.8316], ["O", 0.7044, 0.3508, 0.9009], ["Ba", 0.8112, 0.9722, 0.6282], ["O", 0.4872, 0.9832, 0.9648], ["Ba", 0.0083, 0.0651, 0.8364], ["O", 0.2768, 0.1139, 0.6671], ["O", 0.3817, 0.5657, 0.8258], ["O", 0.5688, 0.9419, 0.7148], ["Ba", 0.8546, 0.113, 0.7179], ["O", 0.339, 0.1959, 0.9648], ["O", 0.6653, 0.8031, 0.5897], ["Ba", 0.1303, 0.1471, 0.9265], ["Ba", 0.3502, 0.7651, 0.8071], ["Ba", 0.8896, 0.6172, 0.9213], ["O", 0.7385, 0.0473, 0.8103], ["Ba", 0.7776, 0.7427, 0.6943], ["O", 0.6868, 0.6697, 0.6319], ["Si", 0.3538, 0.8411, 0.9521], ["O", 0.6903, 0.8367, 0.9638], ["O", 0.9908, 0.4768, 0.9626], ["O", 0.6239, 0.3193, 0.963], ["O", 0.5183, 0.9987, 0.7801], ["O", 0.1224, 0.9194, 0.7482], ["Ba", 0.3452, 0.9666, 0.6344], ["Ba", 0.268, 0.2959, 0.7134], ["Ba", 0.0588, 0.3736, 0.6439], ["O", 0.7558, 0.7361, 0.7427], ["O", 0.7917, 0.1187, 0.8612], ["Si", 0.5783, 0.3823, 0.8968], ["O", 0.7397, 0.269, 0.8278], ["Si", 0.9904, 0.3356, 0.9523], ["O", 0.661, 0.6866, 0.7921], ["O", 0.6342, 0.5476, 0.8961], ["O", 0.3557, 0.7011, 0.9635], ["Si", 0.3256, 0.6071, 0.7446], ["O", 0.0206, 0.6985, 0.877], ["O", 0.7221, 0.9264, 0.6766], ["O", 0.6177, 0.3087, 0.6586], ["O", 0.8392, 0.839, 0.9219], ["O", 0.7835, 0.1763, 0.7633], ["O", 0.1632, 0.3055, 0.5905], ["Si", 0.1181, 0.0752, 0.6609], ["O", 0.4453, 0.77, 0.6726], ["Si", 0.4854, 0.3266, 0.9542], ["O", 0.6221, 0.4088, 0.8111], ["Si", 0.653, 0.7479, 0.7637], ["O", 0.4988, 0.4753, 0.9637], ["Ba", 0.9418, 0.7463, 0.7809], ["O", 0.8127, 0.1546, 0.5883], ["O", 0.4656, 0.3143, 0.9221], ["Si", 0.5758, 0.9182, 0.6841], ["Si", 0.6877, 0.1783, 0.5996], ["O", 0.5251, 0.5196, 0.591], ["O", 0.288, 0.4848, 0.6651], ["O", 0.8553, 0.5359, 0.8403], ["O", 0.8298, 0.2663, 0.677], ["Ba", 0.639, 0.6131, 0.8429], ["Ba", 0.949, 0.3902, 0.8724], ["O", 0.2775, 0.7095, 0.7571], ["Si", 0.1553, 0.1614, 0.6003], ["O", 0.5343, 0.0418, 0.5922], ["Ba", 0.927, 0.6681, 0.63], ["O", 0.5618, 0.0448, 0.6685], ["O", 0.2075, 0.8327, 0.9617], ["O", 0.3911, 0.8521, 0.921], ["O", 0.2981, 0.158, 0.5929], ["O", 0.057, 0.1474, 0.6804], ["O", 0.0722, 0.1361, 0.7432], ["O", 0.8054, 0.6662, 0.5882], ["O", 0.2454, 0.6054, 0.8652], ["O", 0.8495, 0.198, 0.9649], ["Ba", 0.4293, 0.1389, 0.8089], ["O", 0.3211, 0.4153, 0.8702], ["Si", 0.1755, 0.6641, 0.6014], ["Si", 0.6863, 0.2125, 0.6613], ["Si", 0.2616, 0.4894, 0.8486], ["O", 0.9062, 0.7929, 0.8393], ["O", 0.1339, 0.1663, 0.6322]]}, "structure_after_r2scan": {"lattice_angstrom": [[9.567, 5.524, 0.0], [-9.567, 5.524, 0.0], [0.0, 0.0, 50.596]], "sites_fractional": [["Ga", 0.9994, 0.4996, 0.5537], ["Ga", 0.1666, 0.8304, 0.5548], ["Ga", 0.9996, 0.999, 0.5536], ["Ga", 0.1659, 0.3331, 0.5544], ["Ga", 0.3306, 0.6651, 0.5556], ["Ga", 0.3303, 0.1651, 0.5562], ["Ga", 0.4992, 0.4988, 0.5548], ["Ga", 0.6656, 0.8299, 0.5541], ["Ga", 0.5015, 0.0024, 0.5561], ["Ga", 0.6691, 0.3332, 0.5544], ["Ga", 0.8317, 0.6652, 0.5528], ["Ga", 0.8332, 0.1636, 0.5526], ["N", 0.1665, 0.6657, 0.5409], ["N", 0.3336, 0.0004, 0.5434], ["N", 0.1674, 0.1666, 0.5412], ["N", 0.3334, 0.5, 0.5426], ["N", 0.4987, 0.8337, 0.5434], ["N", 0.4988, 0.3305, 0.5433], ["N", 0.6639, 0.664, 0.5405], ["N", 0.8321, 0.9959, 0.5414], ["N", 0.6655, 0.1655, 0.5409], ["N", 0.833, 0.499, 0.5414], ["N", 0.001, 0.8326, 0.5421], ["N", 0.9999, 0.3328, 0.5418], ["Ga", 0.167, 0.6668, 0.5031], ["Ga", 0.3337, 0.0004, 0.5041], ["Ga", 0.1673, 0.1669, 0.5032], ["Ga", 0.3334, 0.5003, 0.5037], ["Ga", 0.4995, 0.8337, 0.504], ["Ga", 0.4996, 0.3327, 0.504], ["Ga", 0.666, 0.6662, 0.5027], ["Ga", 0.8331, 0.9991, 0.503], ["Ga", 0.6659, 0.1663, 0.503], ["Ga", 0.8333, 0.4996, 0.503], ["Ga", 0.0006, 0.8334, 0.5033], ["Ga", 0.0005, 0.3337, 0.5032], ["N", 0.0, 0.5, 0.4906], ["N", 0.1667, 0.8333, 0.4906], ["N", 0.0, 0.0, 0.4906], ["N", 0.1667, 0.3333, 0.4906], ["N", 0.3333, 0.6667, 0.4906], ["N", 0.3333, 0.1667, 0.4906], ["N", 0.5, 0.5, 0.4906], ["N", 0.6667, 0.8333, 0.4906], ["N", 0.5, 0.0, 0.4906], ["N", 0.6667, 0.3333, 0.4906], ["N", 0.8333, 0.6667, 0.4906], ["N", 0.8333, 0.1667, 0.4906], ["Ga", 0.0, 0.5, 0.4519], ["Ga", 0.1667, 0.8333, 0.4519], ["Ga", 0.0, 0.0, 0.4519], ["Ga", 0.1667, 0.3333, 0.4519], ["Ga", 0.3333, 0.6667, 0.4519], ["Ga", 0.3333, 0.1667, 0.4519], ["Ga", 0.5, 0.5, 0.4519], ["Ga", 0.6667, 0.8333, 0.4519], ["Ga", 0.5, 0.0, 0.4519], ["Ga", 0.6667, 0.3333, 0.4519], ["Ga", 0.8333, 0.6667, 0.4519], ["Ga", 0.8333, 0.1667, 0.4519], ["N", 0.1667, 0.6667, 0.4392], ["N", 0.3333, 1.0, 0.4392], ["N", 0.1667, 0.1667, 0.4392], ["N", 0.3333, 0.5, 0.4392], ["N", 0.5, 0.8333, 0.4392], ["N", 0.5, 0.3333, 0.4392], ["N", 0.6667, 0.6667, 0.4392], ["N", 0.8333, 1.0, 0.4392], ["N", 0.6667, 0.1667, 0.4392], ["N", 0.8333, 0.5, 0.4392], ["N", 0.0, 0.8333, 0.4392], ["N", 1.0, 0.3333, 0.4392], ["Ga", 0.1667, 0.6667, 0.4006], ["Ga", 0.3333, 1.0, 0.4006], ["Ga", 0.1667, 0.1667, 0.4006], ["Ga", 0.3333, 0.5, 0.4006], ["Ga", 0.5, 0.8333, 0.4006], ["Ga", 0.5, 0.3333, 0.4006], ["Ga", 0.6667, 0.6667, 0.4006], ["Ga", 0.8333, 1.0, 0.4006], ["Ga", 0.6667, 0.1667, 0.4006], ["Ga", 0.8333, 0.5, 0.4006], ["Ga", 0.0, 0.8333, 0.4006], ["Ga", 1.0, 0.3333, 0.4006], ["N", 0.0, 0.5, 0.3879], ["N", 0.1667, 0.8333, 0.3879], ["N", 0.0, 0.0, 0.3879], ["N", 0.1667, 0.3333, 0.3879], ["N", 0.3333, 0.6667, 0.3879], ["N", 0.3333, 0.1667, 0.3879], ["N", 0.5, 0.5, 0.3879], ["N", 0.6667, 0.8333, 0.3879], ["N", 0.5, 0.0, 0.3879], ["N", 0.6667, 0.3333, 0.3879], ["N", 0.8333, 0.6667, 0.3879], ["N", 0.8333, 0.1667, 0.3879], ["Ga", 0.0, 0.5, 0.3492], ["Ga", 0.1667, 0.8333, 0.3492], ["Ga", 0.0, 0.0, 0.3492], ["Ga", 0.1667, 0.3333, 0.3492], ["Ga", 0.3333, 0.6667, 0.3492], ["Ga", 0.3333, 0.1667, 0.3492], ["Ga", 0.5, 0.5, 0.3492], ["Ga", 0.6667, 0.8333, 0.3492], ["Ga", 0.5, 0.0, 0.3492], ["Ga", 0.6667, 0.3333, 0.3492], ["Ga", 0.8333, 0.6667, 0.3492], ["Ga", 0.8333, 0.1667, 0.3492], ["N", 0.1667, 0.6667, 0.3366], ["N", 0.3333, 1.0, 0.3366], ["N", 0.1667, 0.1667, 0.3366], ["N", 0.3333, 0.5, 0.3366], ["N", 0.5, 0.8333, 0.3366], ["N", 0.5, 0.3333, 0.3366], ["N", 0.6667, 0.6667, 0.3366], ["N", 0.8333, 1.0, 0.3366], ["N", 0.6667, 0.1667, 0.3366], ["N", 0.8333, 0.5, 0.3366], ["N", 0.0, 0.8333, 0.3366], ["N", 1.0, 0.3333, 0.3366], ["H", 0.3333, 1.0, 0.3164], ["H", 0.1667, 0.1667, 0.3164], ["H", 0.3333, 0.5, 0.3164], ["H", 0.5, 0.8333, 0.3164], ["H", 0.6667, 0.6667, 0.3164], ["H", 0.6667, 0.1667, 0.3164], ["H", 0.8333, 0.5, 0.3164], ["H", 0.0, 0.8333, 0.3164], ["H", 1.0, 0.3333, 0.3164], ["Ga", 0.0011, 0.5009, 0.9993], ["Ga", 0.1729, 0.8349, 0.9978], ["Ga", 0.9998, 0.0008, 0.001], ["Ga", 0.1649, 0.335, 0.9999], ["Ga", 0.3357, 0.6689, 0.9997], ["Ga", 0.333, 0.1681, 0.001], ["Ga", 0.5019, 0.5006, 0.0004], ["Ga", 0.6666, 0.8355, 0.0005], ["Ga", 0.5019, 0.0024, 0.001], ["Ga", 0.6651, 0.3332, 0.9997], ["Ga", 0.8347, 0.671, 0.0004], ["Ga", 0.8358, 0.1697, 0.0011], ["N", 0.1673, 0.667, 0.012], ["N", 0.3337, 0.002, 0.0126], ["N", 0.1659, 0.1687, 0.0124], ["N", 0.3343, 0.5011, 0.0117], ["N", 0.5018, 0.8348, 0.0133], ["N", 0.5006, 0.3345, 0.0136], ["N", 0.6663, 0.6677, 0.013], ["N", 0.8334, 0.0019, 0.0133], ["N", 0.6681, 0.1693, 0.0126], ["N", 0.8333, 0.5017, 0.0114], ["N", 0.0068, 0.8353, 0.0122], ["N", 0.0013, 0.3367, 0.0137], ["Ga", 0.1666, 0.6668, 0.0507], ["Ga", 0.3327, 0.9997, 0.0511], ["Ga", 0.1665, 0.1672, 0.0512], ["Ga", 0.3334, 0.5003, 0.0508], ["Ga", 0.5004, 0.8334, 0.0515], ["Ga", 0.5003, 0.3336, 0.0516], ["Ga", 0.6664, 0.6667, 0.0513], ["Ga", 0.8331, 0.0003, 0.0515], ["Ga", 0.6668, 0.1671, 0.0513], ["Ga", 0.8335, 0.5001, 0.0507], ["Ga", 0.0019, 0.8336, 0.0509], ["Ga", 0.0004, 0.3341, 0.0516], ["N", 0.0, 0.5, 0.064], ["N", 0.1667, 0.8333, 0.064], ["N", 0.0, 0.0, 0.064], ["N", 0.1667, 0.3333, 0.064], ["N", 0.3333, 0.6667, 0.064], ["N", 0.3333, 0.1667, 0.064], ["N", 0.5, 0.5, 0.064], ["N", 0.6667, 0.8333, 0.064], ["N", 0.5, 0.0, 0.064], ["N", 0.6667, 0.3333, 0.064], ["N", 0.8333, 0.6667, 0.064], ["N", 0.8333, 0.1667, 0.064], ["Ga", 0.0, 0.5, 0.1027], ["Ga", 0.1667, 0.8333, 0.1027], ["Ga", 0.0, 0.0, 0.1027], ["Ga", 0.1667, 0.3333, 0.1027], ["Ga", 0.3333, 0.6667, 0.1027], ["Ga", 0.3333, 0.1667, 0.1027], ["Ga", 0.5, 0.5, 0.1027], ["Ga", 0.6667, 0.8333, 0.1027], ["Ga", 0.5, 0.0, 0.1027], ["Ga", 0.6667, 0.3333, 0.1027], ["Ga", 0.8333, 0.6667, 0.1027], ["Ga", 0.8333, 0.1667, 0.1027], ["N", 0.1667, 0.6667, 0.1153], ["N", 0.3333, 1.0, 0.1153], ["N", 0.1667, 0.1667, 0.1153], ["N", 0.3333, 0.5, 0.1153], ["N", 0.5, 0.8333, 0.1153], ["N", 0.5, 0.3333, 0.1153], ["N", 0.6667, 0.6667, 0.1153], ["N", 0.8333, 1.0, 0.1153], ["N", 0.6667, 0.1667, 0.1153], ["N", 0.8333, 0.5, 0.1153], ["N", 0.0, 0.8333, 0.1153], ["N", 1.0, 0.3333, 0.1153], ["Ga", 0.1667, 0.6667, 0.154], ["Ga", 0.3333, 1.0, 0.154], ["Ga", 0.1667, 0.1667, 0.154], ["Ga", 0.3333, 0.5, 0.154], ["Ga", 0.5, 0.8333, 0.154], ["Ga", 0.5, 0.3333, 0.154], ["Ga", 0.6667, 0.6667, 0.154], ["Ga", 0.8333, 1.0, 0.154], ["Ga", 0.6667, 0.1667, 0.154], ["Ga", 0.8333, 0.5, 0.154], ["Ga", 0.0, 0.8333, 0.154], ["Ga", 1.0, 0.3333, 0.154], ["N", 0.0, 0.5, 0.1666], ["N", 0.1667, 0.8333, 0.1666], ["N", 0.0, 0.0, 0.1666], ["N", 0.1667, 0.3333, 0.1666], ["N", 0.3333, 0.6667, 0.1666], ["N", 0.3333, 0.1667, 0.1666], ["N", 0.5, 0.5, 0.1666], ["N", 0.6667, 0.8333, 0.1666], ["N", 0.5, 0.0, 0.1666], ["N", 0.6667, 0.3333, 0.1666], ["N", 0.8333, 0.6667, 0.1666], ["N", 0.8333, 0.1667, 0.1666], ["Ga", 0.0, 0.5, 0.2053], ["Ga", 0.1667, 0.8333, 0.2053], ["Ga", 0.0, 0.0, 0.2053], ["Ga", 0.1667, 0.3333, 0.2053], ["Ga", 0.3333, 0.6667, 0.2053], ["Ga", 0.3333, 0.1667, 0.2053], ["Ga", 0.5, 0.5, 0.2053], ["Ga", 0.6667, 0.8333, 0.2053], ["Ga", 0.5, 0.0, 0.2053], ["Ga", 0.6667, 0.3333, 0.2053], ["Ga", 0.8333, 0.6667, 0.2053], ["Ga", 0.8333, 0.1667, 0.2053], ["N", 0.1667, 0.6667, 0.218], ["N", 0.3333, 1.0, 0.218], ["N", 0.1667, 0.1667, 0.218], ["N", 0.3333, 0.5, 0.218], ["N", 0.5, 0.8333, 0.218], ["N", 0.5, 0.3333, 0.218], ["N", 0.6667, 0.6667, 0.218], ["N", 0.8333, 1.0, 0.218], ["N", 0.6667, 0.1667, 0.218], ["N", 0.8333, 0.5, 0.218], ["N", 0.0, 0.8333, 0.218], ["N", 1.0, 0.3333, 0.218], ["H", 0.3333, 1.0, 0.2381], ["H", 0.1667, 0.1667, 0.2381], ["H", 0.3333, 0.5, 0.2381], ["H", 0.5, 0.8333, 0.2381], ["H", 0.6667, 0.6667, 0.2381], ["H", 0.6667, 0.1667, 0.2381], ["H", 0.8333, 0.5, 0.2381], ["H", 0.0, 0.8333, 0.2381], ["H", 1.0, 0.3333, 0.2381], ["Ba", 0.3775, 0.9807, 0.7398], ["O", 0.4975, 0.6532, 0.751], ["Si", 0.8, 0.432, 0.8169], ["Si", 0.3901, 0.616, 0.6834], ["O", 0.2445, 0.4637, 0.7576], ["O", 0.313, 0.5962, 0.7124], ["Ba", 0.4309, 0.4349, 0.7867], ["Ba", 0.6767, 0.1267, 0.9258], ["Ba", 0.0197, 0.3195, 0.7855], ["O", 0.2138, 0.1509, 0.8798], ["O", 0.1384, 0.7774, 0.8293], ["O", 0.1337, 0.3323, 0.9637], ["O", 0.1697, 0.8054, 0.591], ["O", 0.5178, 0.5856, 0.6866], ["Si", 0.6657, 0.6587, 0.6008], ["O", 0.983, 0.3102, 0.9213], ["Si", 0.3351, 0.2801, 0.8637], ["O", 0.1289, 0.3786, 0.8378], ["O", 0.1318, 0.6534, 0.633], ["O", 0.8381, 0.7061, 0.9647], ["O", 0.0056, 0.9257, 0.6581], ["O", 0.6952, 0.3202, 0.5905], ["O", 0.0144, 0.5224, 0.59], ["O", 0.3203, 0.1938, 0.7614], ["O", 0.9103, 0.4801, 0.7936], ["O", 0.5451, 0.0237, 0.8457], ["Si", 0.7116, 0.1127, 0.8397], ["O", 0.6756, 0.9055, 0.7682], ["Ba", 0.5149, 0.6561, 0.9254], ["O", 0.0806, 0.0544, 0.7922], ["O", 0.015, 0.0234, 0.5899], ["Si", 0.9984, 0.7168, 0.8474], ["O", 0.4933, 0.3045, 0.8709], ["Si", 0.1477, 0.0821, 0.7626], ["O", 0.7285, 0.1875, 0.6311], ["Si", 0.8361, 0.8457, 0.9531], ["Ba", 0.3078, 0.8575, 0.8757], ["O", 0.2969, 0.6552, 0.5914], ["Ba", 0.4435, 0.3994, 0.6431], ["O", 0.9758, 0.9839, 0.9648], ["Si", 0.6788, 0.0401, 0.7816], ["O", 0.3154, 0.2568, 0.8324], ["O", 0.7141, 0.3508, 0.9016], ["Ba", 0.8159, 0.9663, 0.6286], ["O", 0.4931, 0.9844, 0.965], ["Ba", 0.0195, 0.0716, 0.8392], ["O", 0.2746, 0.1304, 0.6692], ["O", 0.3972, 0.5745, 0.8259], ["O", 0.5601, 0.9535, 0.7138], ["Ba", 0.8436, 0.0998, 0.7193], ["O", 0.3432, 0.1974, 0.9646], ["O", 0.669, 0.8003, 0.5902], ["Ba", 0.1361, 0.1522, 0.927], ["Ba", 0.3434, 0.761, 0.8067], ["Ba", 0.8952, 0.6212, 0.9212], ["O", 0.7472, 0.0539, 0.812], ["Ba", 0.7764, 0.7427, 0.6902], ["O", 0.6867, 0.6599, 0.6323], ["Si", 0.3607, 0.8417, 0.9522], ["O", 0.691, 0.8372, 0.964], ["O", 0.9953, 0.4775, 0.9627], ["O", 0.6272, 0.32, 0.9634], ["O", 0.5195, 0.0093, 0.7844], ["O", 0.1281, 0.935, 0.751], ["Ba", 0.3043, 0.9468, 0.6369], ["Ba", 0.2679, 0.3097, 0.7146], ["Ba", 0.0461, 0.3605, 0.6469], ["O", 0.7722, 0.7753, 0.7391], ["O", 0.8154, 0.1241, 0.8628], ["Si", 0.5896, 0.3838, 0.897], ["O", 0.7591, 0.2785, 0.8309], ["Si", 0.9948, 0.3361, 0.9525], ["O", 0.676, 0.6833, 0.7881], ["O", 0.6463, 0.5494, 0.8963], ["O", 0.3602, 0.7009, 0.9637], ["Si", 0.3357, 0.6176, 0.7446], ["O", 0.0366, 0.7134, 0.8784], ["O", 0.709, 0.9285, 0.6755], ["O", 0.6259, 0.3241, 0.656], ["O", 0.8354, 0.8399, 0.9218], ["O", 0.7808, 0.1741, 0.7645], ["O", 0.1602, 0.3069, 0.5906], ["Si", 0.1151, 0.0891, 0.6629], ["O", 0.4316, 0.7748, 0.6729], ["Si", 0.4902, 0.328, 0.954], ["O", 0.6514, 0.4227, 0.8115], ["Si", 0.6603, 0.7551, 0.7614], ["O", 0.502, 0.4762, 0.9635], ["Ba", 0.9475, 0.7558, 0.7818], ["O", 0.8074, 0.1476, 0.5884], ["O", 0.4738, 0.3166, 0.9219], ["Si", 0.5653, 0.9249, 0.6833], ["Si", 0.6851, 0.1743, 0.6001], ["O", 0.5237, 0.5184, 0.5913], ["O", 0.2796, 0.492, 0.6647], ["O", 0.8775, 0.5463, 0.8417], ["O", 0.8148, 0.2647, 0.6788], ["Ba", 0.6518, 0.6182, 0.8427], ["Ba", 0.9684, 0.4008, 0.8732], ["O", 0.3006, 0.7301, 0.7567], ["Si", 0.1527, 0.1637, 0.6006], ["O", 0.5303, 0.0422, 0.5928], ["Ba", 0.8507, 0.5407, 0.6282], ["O", 0.5488, 0.049, 0.6667], ["O", 0.2143, 0.8346, 0.9617], ["O", 0.4011, 0.8523, 0.9213], ["O", 0.2953, 0.1603, 0.5932], ["O", 0.0575, 0.1714, 0.6808], ["O", 0.0734, 0.1513, 0.7447], ["O", 0.8032, 0.6561, 0.5886], ["O", 0.2635, 0.6163, 0.8655], ["O", 0.8529, 0.1994, 0.965], ["Ba", 0.4625, 0.1611, 0.815], ["O", 0.344, 0.4307, 0.8711], ["Si", 0.1593, 0.6581, 0.6016], ["Si", 0.6784, 0.2141, 0.661], ["Si", 0.2797, 0.4995, 0.8491], ["O", 0.9143, 0.7981, 0.8404], ["O", 0.131, 0.1698, 0.6325]]}, "definitions": "The barrier for holes is the channel's valence edge less the insulator's, and that for electrons is the insulator's conduction edge less the channel's. By our own rule, the glass's valence edge passes over one filled level for every 20 anions, which in oxides usually puts it 0.2 to 0.7 eV under the highest, and with nitrogen can put it further. Its conduction edge passes over up to as many empty levels that are spread over fewer than ten atoms.", "run_times": ["r²SCAN and HSE06 on the channel's crystal (4 atoms): 11 s on 16 vCPUs (Intel Xeon).", "melt, quench and vibrations of the glass with PET-MAD, 6 runs (105 atoms): 1,019 to 1,570 s each on 4 vCPUs (AMD EPYC, Intel Xeon).", "r²SCAN relaxation of the glass in the DFT code, 6 runs (105 atoms): 133 to 418 s each on 16 vCPUs (AMD EPYC).", "levels of the glass in the DFT code, once with HSE06 and twice with dielectric-dependent PBE0, 6 runs (105 atoms): 228 to 705 s each on 16 vCPUs (AMD EPYC, Intel Xeon).", "melt and quench of the insulator on the channel with PET-MAD, 10 runs (287 atoms): 777 to 1,509 s each on 16 vCPUs (AMD EPYC, Intel Xeon).", "r²SCAN relaxation of the stack in the DFT code, 10 runs (377 atoms): 373 to 1,423 s each on 16 vCPUs (AMD EPYC, Intel Xeon)."]}